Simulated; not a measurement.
{"formula": "ScAg2", "space_group": "I4/mmm", "property": "relaxed structure and ground state", "method": {"name": "PBE", "program": "dft", "in_general": "The crystal is relaxed with density functional theory in a plane-wave PAW code, using PBE, a GGA functional, with spin. DFT starts from a learned potential's guess (PET-MAD or PET-OMat) where that lies near the starting structure, and from the starting structure too where the guess goes far. A few collinear magnetic orders are tried wherever a moment survives, and the relaxation keeps the starting symmetry unless such an order lowers it. All this is at 0 K, for perfectly ordered crystals, without zero-point energy, spin–orbit coupling, a Hubbard U or long-range dispersion forces."}, "structure": {"cell": {"a": 3.569, "c": 8.965}, "sites": [["Sc", "2a", 0, 0, 0], ["Ag", "4e", 0, 0, 0.3338]], "relaxed_in": "PBE", "starting_structure": "a calculated one from the Materials Project", "before_relaxation": {"space_group": "I4/mmm", "cell": {"a": 3.538, "c": 8.926}, "sites": [["Sc", "2a", 0, 0, 0], ["Ag", "4e", 0, 0, 0.3334]]}}, "values": {"volume_Å3_per_atom": 19.03, "density_g_per_cm3": 7.58, "formation_energy_eV_per_atom": -0.316, "band_gap_eV": 0.0, "magnetic_order": "none"}, "notes_on_the_results": {"notes": ["Relaxed ScAg₂: space group I4/mmm, 3 atoms in the primitive cell, 19.03 Å³ per atom, 7.58 g/cm³", "Neighbours: Sc has 10 Ag (8 at 2.93 and 2 at 2.99 Å) and 4 Sc at 3.57 Å. Ag has 5 Sc (4 at 2.93 and 1 at 2.99 Å) and 5 Ag (4 at 2.94 and 1 at 2.98 Å).", "Formation energy: −0.316 eV per atom, from hcp Sc (space group P6_3/mmc) and fcc Ag (space group Fm-3m).", "Magnetism: no moments. No lower state came from starting with parallel or opposed spins.", "Band gap (PBE): none, so it is a metal. The density of states at the Fermi level, averaged over about 0.1 eV, is 0.41 per eV per atom."]}, "run_times": {"this_calculation": ["PBE single point, 8 runs: from 5 s (3 atoms, 576 k-points, spin-polarised, light settings) to 29 s (6 atoms, 288 k-points, spin-polarised, light settings) on 4 vCPUs (Intel Xeon), summing to 1.7 min.", "PBE relaxation, 2 runs (3 atoms): 6 s (864 k-points, 5 steps) and 21 s (4,000 k-points, 7 steps) on 4 vCPUs (Intel Xeon).", "PBE single point with band energies (3 atoms, 864 k-points, bands at 336 k-points): 32 s on 4 vCPUs (Intel Xeon).", "Together these used 11 vCPU-minutes."]}}